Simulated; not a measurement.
{"formula": "InGa7O12", "space_group": "P-1", "property": "point defect", "of": {"defect": "Mg on Ga's site", "site": ["Ga", "2i", 0.2801, 0.0402, 0.0355]}, "method": {"name": "HSE06 supercell at one k-point, with the atoms held where r²SCAN left them after a search in PBEsol, and corrected for its size", "program": "VASP 6.6.1, with our DFT code for the band gap and the permittivities, and pydefect 0.10.1 for the correction", "known_error": "Only two deep acceptors' levels were checked, which were 0.06 and 0.13 eV deeper than measured; it binds localised holes less deeply than our study in r²SCAN, by up to 2 eV in the widest gaps."}, "notes": ["Charges from +1 to −1 were calculated, in a supercell of 120 atoms whose images lie 9.9 Å apart. There, at one mean-value k-point, away from Γ, VASP relaxed eleven defect structures with PBEsol, and then, with r²SCAN, the best at each charge that the defect held. A relaxation stops, often at its first step in the second functional, once it is predicted to gain under 4 meV more in the first or 8 meV in the second, and that gain is counted. One that runs out of steps may have up to 50 meV left. The size correction (after Kumagai and Oba) uses a static permittivity of 9.9 to 12.3 by axis. Of three sites it is on the one that is lowest at a charge of −1, by 0.24 and 0.27 eV in PBEsol. Its other charges were started only there, and on another site its levels may differ. Of the seven sites that Ga has, only three were calculated.", "This Mg has no valence electron left to give once the defect's charge is −1, so at +1 the further holes are on the host's atoms, some of which may have formed a new bond. Only the nearest neighbours are listed, so longer bonds may be left out.", "The remaining notes are on the crystal's structure and ground state.", "The gap in r²SCAN is typically 20 to 30% too narrow, by our tests."], "caution": "Some of these results are doubtful; see the notes after them.", "values": {"host_band_gap_eV": 3.94, "stable_charges": [1, 0, -1], "further_charges_may_be_stable": true, "transition_levels": [{"charges": "+1/0", "above_valence_band_eV": 0.19, "below_conduction_band_eV": 3.74}, {"charges": "0/-1", "above_valence_band_eV": 0.84, "below_conduction_band_eV": 3.09}]}, "structure": {"cell": {"a": 7.648, "b": 7.747, "c": 8.508, "alpha": 72.23, "beta": 75.52, "gamma": 67.08}, "sites": [["In", "2i", 0.0227, 0.2895, 0.2882], ["Ga", "2i", 0.0923, 0.0959, 0.7071], ["Ga", "2i", 0.1645, 0.6662, 0.0469], ["Ga", "2i", 0.2274, 0.4593, 0.4589], ["Ga", "2i", 0.2801, 0.0402, 0.0355], ["Ga", "2i", 0.3498, 0.8414, 0.4509], ["Ga", "2i", 0.4175, 0.4071, 0.7948], ["Ga", "2i", 0.4774, 0.2107, 0.2099], ["O", "2i", 0.0352, 0.3173, 0.536], ["O", "2i", 0.0561, 0.2724, 0.0384], ["O", "2i", 0.1259, 0.8711, 0.1334], ["O", "2i", 0.1369, 0.8988, 0.6093], ["O", "2i", 0.2163, 0.4606, 0.6877], ["O", "2i", 0.2259, 0.4456, 0.2201], ["O", "2i", 0.3023, 0.0197, 0.8104], ["O", "2i", 0.3021, 0.0537, 0.2687], ["O", "2i", 0.3708, 0.6182, 0.8786], ["O", "2i", 0.3724, 0.6361, 0.3702], ["O", "2i", 0.4452, 0.2248, 0.4411], ["O", "2i", 0.4649, 0.1912, 0.973]], "relaxed_in": "r²SCAN", "starting_structure": "an ordered model of a disordered alloy, made by putting other elements into a structure from the Materials Project or the Crystallography Open Database and relaxing it with the learned potential PET-OMat"}, "ground_state": {"method": "r²SCAN", "program": "our DFT code", "energy_above_hull_meV_per_atom": 7, "magnetic_order": "none"}, "notes_on_the_results": {"notes": ["VASP then ran HSE06 on four of the defect's structures and on the perfect cell, with the atoms held. Those are the states that were stable in r²SCAN or might become so, and the hybrid hasn't tested any other charge. The valence-band top is the perfect cell's highest level, moved by r²SCAN's step from its k-point to the true top, and the gap of 3.9 eV is HSE06's by our DFT code.", "As the Fermi level rises through the gap, the defect's charge goes from +1 to 0, then −1. (+1/0) lies 0.19 eV above the valence-band top and 3.74 eV below the conduction-band bottom. (0/−1) lies 0.84 eV above the valence-band top and 3.09 eV below the conduction-band bottom.", "Counting from the valence-band top, the study from r²SCAN's energies, in the same gap, has (0/−1) at 1.34 eV. That study's energy at a charge of 0 isn't plain r²SCAN's, whose self-interaction tends to spread a carrier. The trapped hole's energy is taken from its orbital, as calculated in the same structure without that carrier.", "At a charge of −1, it has 6 O at 2.00 to 2.14 Å, where Ga had 6 O at 1.93 to 2.08 Å. At a charge of 0, with one unpaired electron and 63% of the atoms' spin on one O, it has 6 O at 1.98 to 2.14 Å, where Ga had 6 O at 1.93 to 2.08 Å. At a charge of +1, it has 6 O at 1.94 to 2.16 Å, where Ga had 6 O at 1.93 to 2.08 Å, and lies 0.3 Å off the site, and one O atom has moved 1.0 Å off its site.", "With self-interaction taken out, the study in r²SCAN traps a hole 1.34 eV from the valence-band top, at a charge of 0. Methods can differ by half an eV or more on such a carrier, even on one structure.", "No starting structure put a second hole into the first one's distortion, so a state with two may lie lower than any here, which would deepen its level or add one.", "In the study in r²SCAN, the last hole at a charge of +1 is bound hardly more deeply, if at all, than one that traps itself in the perfect crystal, which gains 0.78 eV with its self-interaction avoided. So it may belong or pass to the host, and that charge may not be stable. HSE06 often makes so wide a gap too narrow, by a few tenths of an eV or, in the widest, by over 2 eV, so levels may lie further from one edge or both than is given, and one just inside the true gap may be missed."]}, "run_times": {"this_property": ["Our DFT code, r²SCAN single point (40 atoms, 3×3×3 k-mesh): 18 s on 4 vCPUs (Intel Xeon 6975P-C).", "Our DFT code, HSE06 single point (40 atoms, 3×3×3 k-mesh): 2.3 min on 32 vCPUs (AMD EPYC).", "Our DFT code, r²SCAN single point with band energies (40 atoms, 48 k-points, bands at 4 k-points): 41 s on 4 vCPUs (Intel Xeon 6975P-C).", "Our DFT code, r²SCAN DFPT Γ-point phonons, permittivity and Born charges with their ground state (40 atoms, 48 k-points, further k-points of its own for the field's response): 7.9 min on 16 vCPUs (AMD EPYC).", "pydefect, finite-size charge corrections, 21 runs: 2 to 6 s each on 4 vCPUs, summing to 64 s.", "Its runs, timed or not, include those on the perfect crystal, and the semilocal search for the defect's structures."]}}